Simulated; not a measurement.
{"formula": "ZrSnS3", "space_group": "Pnma", "property": "the electronic and static permittivities, Born charges and optical vibrations at Γ", "method": {"name": "the dielectric response, starting from the crystal as relaxed in HSE06+D3", "program": "our DFT code", "run_in": "HSE06+D3", "by_quantity": ["birefringence: HSE06+D3, of the electrons alone, at long wavelengths; in size", "refractive index: HSE06+D3, of the electrons alone, at long wavelengths"], "in_general": "Perturbation theory gives the electronic permittivity and, except in most magnets, the Born charges. Where it can't take the ground state's functional, another stands in. Harmonic vibrations give the ions' part. Against measurements, r²SCAN's electronic permittivity was typically 5% off (HSE06's 2%), at worst 31% high or 66% low, and the top frequency 3%. Across 120 crystals, r²SCAN's static permittivity was typically 4% off below 20, and 21% above. Our DFT code gives the electrons' response and force constants. A repeat uses VASP. Our own scripts take slopes where runs give only forces or Berry phases, impose symmetry and sum rules, find the modes, and apply Gonze and Lee's formulas.", "caveats": ["Our DFT code calculated the response to a field and the vibrations at Γ by perturbation theory in HSE06+D3, for the relaxed crystal. The force constants come from a coarser k-mesh than usual, and are corrected by the change that r²SCAN shows between the two. The field's k-mesh was a little too coarse. So the response is corrected by two thirds of the change that r²SCAN shows from that mesh to a converged one, since HSE06's electronic permittivity changed by about that share in our tests.", "Those differ slightly, which adds to the error of any difference between the runs, and can by itself fail a check."]}, "structure": {"cell": {"a": 9.026, "b": 3.688, "c": 13.545}, "sites": [["Zr", "4c", 0.1656, 0.25, 0.0485], ["Sn", "4c", 0.033, 0.25, 0.6725], ["S", "4c", 0.0112, 0.25, 0.8905], ["S", "4c", 0.1648, 0.25, 0.4901], ["S", "4c", 0.2757, 0.25, 0.2186]], "relaxed_in": "HSE06+D3", "starting_structure": "a measured one from the Crystallography Open Database"}, "values": {"electronic_permittivity": 8.8, "static_permittivity": 22.5, "refractive_index": 2.966, "birefringence": 0.142, "lowest_optical_vibration_at_Γ_in_cm⁻¹": 37, "highest_vibration_at_Γ_without_the_longitudinal_shift_in_cm⁻¹": 356, "highest_vibration_at_Γ_with_the_longitudinal_shift_in_cm⁻¹": 359}, "notes_on_the_results": {"notes": ["Our DFT code calculated the response to a field and the vibrations at Γ by perturbation theory in HSE06+D3, for the relaxed crystal. The force constants come from a coarser k-mesh than usual, and are corrected by the change that r²SCAN shows between the two. The field's k-mesh was a little too coarse. So the response is corrected by two thirds of the change that r²SCAN shows from that mesh to a converged one, since HSE06's electronic permittivity changed by about that share in our tests. Uncorrected, its mean is 8.54.", "Electronic permittivity ε∞, with the ions held: 8.59 along a, 9.33 along b and 8.48 along c, with a mean of 8.80. Well below the gap and above the vibrations, the mean gives a refractive index of 2.966, and the birefringence is 0.142.", "Born charges in e, as means over directions: Zr +4.95 (principal values +2.68, +5.60 and +6.59), Sn +3.20 (principal values +2.69, +3.15 and +3.76), S1 −2.94 (principal values −3.29, −3.16 and −2.38), S2 −2.78 (principal values −3.89, −2.58 and −1.87), S3 −2.43 (principal values −2.92, −2.69 and −1.68).", "Static permittivity, with the ions free and the cell held: 17.6 along a, 28.7 along b and 21.1 along c, with a mean of 22.5. Of the 13.7 that the ions add to the mean, 6.20 comes from the vibration at 185 cm⁻¹ (kinetic energy 66% S and 30% Zr), 2.26 from that at 71 cm⁻¹ (50% Sn, 28% Zr and 22% S) and 1.70 from that at 243 cm⁻¹ (76% S, 13% Zr and 11% Sn). The lowest vibration that adds 0.1 or more is at 38 cm⁻¹ (41% Sn, 32% Zr and 27% S), and adds 0.15. The polar vibrations' mean frequency, weighted by what each adds and taken over inverse squares, is 122 cm⁻¹.", "Optical vibrations at Γ, without the longitudinal shift, run from 37 to 356 cm⁻¹, and number 57. The lowest one's kinetic energy is 43% Sn, 30% Zr and 27% S, and the highest one's 66% S and 32% Zr. With the field that a long polar wave brings, the highest frequency in any direction is 359 cm⁻¹."]}, "run_times": {"this_calculation": ["Our DFT code, HSE06+D3 DFPT Γ-point phonons with their ground state (20 atoms, 10 k-points): 2.3 min on 32 vCPUs (AMD EPYC).", "Our DFT code, r²SCAN DFPT Γ-point phonons with their ground state, 2 runs (20 atoms): 20 s (10 k-points) and 85 s (60 k-points) on 16 vCPUs (AMD EPYC).", "Our DFT code, HSE06 single point (20 atoms, 20 k-points): 22 s on 16 vCPUs (AMD EPYC).", "Our DFT code, HSE06 DFPT permittivity and Born charges with their ground state (20 atoms, 20 k-points): 26 min on 32 vCPUs (Intel Xeon).", "Our DFT code, r²SCAN DFPT permittivity and Born charges with their ground state (20 atoms, 20 k-points): 75 s on 16 vCPUs (AMD EPYC).", "Our DFT code, r²SCAN DFPT permittivity and Born charges with their ground state (20 atoms, 60 k-points, further k-points of its own for the field's response): 69 s on 16 vCPUs (AMD EPYC).", "Together these used 16 vCPU-hours."]}}